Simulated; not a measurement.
{"formula": "ErTi2Ga4", "space_group": "I4/mmm", "property": "optical response and colour of a metal", "method": {"name": "r²SCAN", "program": "our DFT code", "known_error": "In our tests on 21 metals, its reflectance near 633 nm missed the measured one by 4 percentage points in the median, but by 19 to 28 in copper, TiN and AuAl₂, and in an earlier test by 38 in VN."}, "notes": ["The spectrum is that of independent particles, without local fields or spin–orbit coupling. The free electrons' damping isn't calculated, but taken as 0.1 eV. The transitions between bands are smeared by 0.1 eV, and their lifetimes, which would smooth peaks and dips, are left out.", "A reflectance is a flat surface's at normal incidence, and the colour is that of its mirror reflection in daylight. They and ε are means over polarisations. The film is free-standing and has that mean ε, and the sunlight is AM1.5G. The sphere is far smaller than the wavelength, and a value for a range is a mean over photon energy.", "These are the figures of the magnetic order that is given, and can change much with that order. The plasma energy and colour can be far off if the moments are false. The 4f electrons of Er are held in the core, so every transition from or to them is missing.", "The lowest plasmon is taken as the first energy at which ε₁ rises through zero with an ε₂ under 2, or under 5 if that zero is sharp. The strongest peak of energy loss can lie far higher. Over 8 eV ε₁ often grazes zero, so the plasmon can be many eV wide, and another zero could have counted. Its energy hasn't been tested against measurement.", "The remaining notes are on the crystal's structure and ground state.", "Er is calculated as trivalent, with its 4f electrons held in the core, so their moment and levels are left out. Its PAW file is pslibrary's, regenerated with an added f projector that was set by agreement with VASP.", "r²SCAN can give a metal moments that are too large, or that the real one lacks, and can choose the wrong order."], "values": {"unscreened_plasma_energy_of_free_electrons_eV": 2.8, "least_unscreened_plasma_energy_over_polarisations_eV": 2.59, "polarisation_of_plasmon_and_onset": "along c", "lowest_plasmon_eV": 15.37, "interband_onset_eV": null, "reflectance_percent": {"450 nm": 48, "550 nm": 49, "633 nm": 52, "650 nm": 52}, "permittivity_at_633_nm": {"ε1": 4.5, "ε2": 22}, "interband_ε2": {"0.5 eV": 56, "0.75 eV": 42, "1 eV": 29, "1.25 eV": 21, "1.5 eV": 18, "2 eV": 21, "3 eV": 13, "5 eV": 13}, "colour_CIELAB": {"L*": 76, "a*": 1, "b*": 2, "C*": 2}, "sunlight_absorbed_by_an_opaque_piece_percent": 47, "daylight_through_a_10_nm_film_percent": 23, "width_of_hyperbolic_range_eV": 0.0, "absorption_of_a_small_sphere_in_water_um2_per_um3": {"400 to 700 nm": 14, "700 to 1350 nm": 5.5}, "mean_interband_ε2_from_800_to_2500_nm": 32}, "structure": {"cell": {"a": 6.647, "c": 5.529}, "sites": [["Er", "2a", 0, 0, 0], ["Ti", "4d", 0, 0.5, 0.25], ["Ga", "8h", 0.305, 0.305, 0]], "relaxed_in": "r²SCAN", "starting_structure": "a measured one from the Crystallography Open Database"}, "ground_state": {"method": "r²SCAN", "program": "our DFT code", "energy_above_hull_meV_per_atom": 7, "magnetic_order_without_4f_moments": "antiferromagnetic"}, "notes_on_the_results": {"notes": ["The free electrons' plasma energy is 2.80 eV (2.6 across c and 3.2 along c). The plasmon is given for light polarised along c, where the crystal conducts best. That polarisation's ε₁ first rises through zero at 1.10 eV, but with an ε₂ of 23 that is too damped to count as a plasmon. The lowest zero that is sharp, or has little loss, is the plasmon at 15.37 eV.", "For light polarised along c, the ε₂ of the transitions between bands is already over 1 at 0.3 eV, the lowest energy that is looked at, so no onset is given. A clear window, in which it stays under 1 just above the plasmon, is looked for only where the plasmon lies under 5 eV.", "The absorption of a small sphere of it in water has no strong, clear peak between 0.5 and 5 eV, but rises to 41 μm² per μm³ by 5 eV. The sphere's plasmon needs ε₁ near −3.5 and a small ε₂.", "From 4.23 eV to 4.61 eV, ε₁ is negative for one polarisation and positive for another, and that is the widest of several such stretches. But to count as hyperbolic it has to be larger in size than ε₂ in both, and no such range is 0.05 eV wide. Within that stretch it comes nearest at 4.45 eV, where ε is 1.9 + 15i across c and −1.8 + 15i along c."]}, "run_times": {"this_property": ["Our DFT code, r²SCAN single point with independent-particle optics (14 atoms, 360 k-points, 102 empty bands, spin-polarised): 66 min on 16 vCPUs (AMD EPYC)."]}}